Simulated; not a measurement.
{"formula": "TlNi3O6", "space_group": "C2/m", "property": "refractive index and optical absorption", "method": {"name": "r²SCAN+U by independent particles, moved to HSE06's gap, without excitons, local fields, phonons or spin–orbit coupling", "program": "dft", "known_error": "We have no test on magnets, and in our tests on 54 other crystals with direct gaps over 1.2 eV, it missed the refractive index measured below the gap by 3% on average."}, "notes": ["HSE06 can hold up moments and open a false gap in a compound that is really a metal, as many with one d electron or a mixed valence are.", "The onsets share the error of HSE06's gap. In our tests on 44 magnetic insulators of 3d metals, HSE06 missed the measured gap, mostly an edge of absorption, by 0.7 eV on average, and was usually too wide.", "Coordinates of k are in the reciprocal axes of the conventional cell.", "The remaining notes are on the crystal's structure and ground state.", "In our tests on oxides, the gap in r²SCAN with a U missed measured ones by 0.5 eV on average, and was about as often too wide as too narrow.", "r²SCAN+U can choose the wrong magnetic order, or give one to a crystal that really has none."], "caution": "Some of these results are doubtful; see the notes after them.", "structure": {"cell": {"a": 4.965, "b": 8.728, "c": 5.62, "beta": 104.97}, "sites": [["Tl", "2a", 0, 0, 0], ["Ni", "2d", 0, 0.5, 0.5], ["Ni", "4h", 0, 0.1641, 0.5], ["O", "4i", 0.2072, 0, 0.708], ["O", "8j", 0.2298, 0.3429, 0.676]], "relaxed_in": "r²SCAN+U (U = 2.4 eV on Ni)", "starting_structure": "a calculated one, made by putting other elements into a structure from the Materials Project or the Crystallography Open Database and relaxing it with the learned potential PET-OMat"}, "values": {"refractive_index_at_long_wavelengths": 2.71, "electronic_permittivity": 7.35, "refractive_index_at_589_nm": 3.6, "refractive_index_at_589_nm_by_polarisation": {"nearly perpendicular to the ab plane": 3.12, "along b": 3.79, "at 6° from a": 3.86}, "birefringence_at_long_wavelengths": 0.333, "birefringence_at_589_nm": 0.74, "abbe_number": null, "onset_of_direct_absorption_at_1_per_μm_eV": 1.95, "onset_above_band_gap_eV": 0.23, "onset_of_direct_absorption_at_10_per_μm_eV": 2.18, "direct_absorption_at_589_nm_per_μm": 6.9, "efficiency_of_an_ideal_solar_cell_0.5_μm_thick_by_direct_absorption_percent": 20.5}, "ground_state": {"method": "r²SCAN+U", "program": "dft", "energy_above_hull_meV_per_atom": 79, "magnetic_order": "ferromagnetic", "kind_of_order_is_decided_in_this_method": false}, "notes_on_the_results": {"notes": ["Every transition is moved up by 1.42 eV, which makes the least direct gap 1.90 eV, as in HSE06. The band gap in HSE06 is 1.72 eV, and without phonons nothing is absorbed between the two.", "The transition across r²SCAN+U's least direct gap, at the zone-boundary point k = (0.5, 0.5, −0.5), is weak: its Kane energy 2|p|²/m is 0.01 eV, as a mean over polarisations. No transition at that point up to 3.0 eV higher has a mean Kane energy of 1 eV.", "Some polarisation reaches 1 per μm at 1.92 eV, and at 2.04 eV all of them do, a spread of 0.11 eV. The first polarisation lies at 42° from a and the last along c, 64° apart.", "Up to 9 eV, the mean ε₂, smoothed by 0.1 eV, has peaks of 7.7 at 2.5 eV and 8.7 at 5.0 eV.", "Light of 589 nm lies above the direct gap, so the index there is the real part of a complex one, which we haven't tested and which can change fast with the wavelength. The mean index doesn't rise from 656 nm to 486, where it is 3.25 and 2.85, so it has no Abbe number.", "Sunlight (AM1.5G) offers 21.9 mA/cm² above the band gap of 1.72 eV, of which a film 500 nm thick on a mirror, with no reflection at its front, absorbs 15.8 by direct transitions. With only the radiative loss of a perfect absorber with that gap, a film's efficiency would be 20.5%. That is as uncertain as the absorption near the edge.", "The shift exceeds the gap that it corrects, so the strength of the absorption near the edge is uncertain. Where that absorption is strong, the index is uncertain too, even at long wavelengths. In a magnet one shift for all transitions is crude, and those within an ion's own shell, which colour many such crystals, are missing. If p, d or f levels of Tl form a band edge, spin–orbit coupling mixes them, which can brighten a weak or forbidden transition, though not one that parity forbids, and can shrink the spread between polarisations.", "The remaining notes are on the crystal's structure and ground state.", "The magnetic order is undecided, since the lowest states are too close to rank with confidence.", "The gap depends on the order: in r²SCAN+U and on the same k-points, another state, with opposed spins and no net moment, has a gap that is 0.20 eV wider."]}, "run_times": {"this_property": ["HSE06 single point with band energies (10 atoms, 80 k-points, bands at 7 k-points, spin-polarised): 52 s on 16 vCPUs (Intel Xeon).", "r²SCAN+U single point with independent-particle optics (10 atoms, 360 k-points, 96 bands, k·p interpolation between the k-points, spin-polarised): 29 s on 16 vCPUs (AMD EPYC).", "r²SCAN+U single point with independent-particle optics (10 atoms, 360 k-points, 1 k-point for the optics, 27 empty bands, spin-polarised): 21 s on 16 vCPUs (AMD EPYC).", "Together these used 27 vCPU-minutes."]}}